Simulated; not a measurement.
{"formula": "Cr3Pd12Al", "space_group": "P4/mmm", "property": "relaxed structure and formation energy", "method": {"name": "r²SCAN", "program": "dft", "known_error": "On magnetic metals in our tests, it missed measured formation enthalpies by 0.08 eV per atom and volumes by 2% on average. Its competing phases and elements may have used any of our builds. Put on one zero, their energies agreed within 0.13 meV per atom in nine of ten, but about one magnetic run in fifty ended in another state."}, "notes": ["A learned potential took the relaxation's first steps, and DFT finished it. No distortion of lower symmetry was looked for, except any that an order of spins or orbitals brings, so the crystal may be unstable against one.", "The hull is built from a list of measured and predicted phases of these elements, in the same method. Most of those were relaxed by a learned potential and then loosely by DFT, which in a few left the potential's cell as it was.", "In our tests the cohesive energies of 22 transition metals missed by 0.4 eV per atom on average, and a compound carries its elements' errors in proportion.", "The states at the Fermi level are averaged over about 0.1 eV.", "A label such as Cr1 counts that element's sites, in the structure's order.", "The formation energy is relative to antiferromagnetic bcc Cr, fcc Pd (ferromagnetic in r²SCAN, unlike the real metal; the moments lower that metal by about 10 meV per Pd atom) and fcc Al.", "Our list of phases has no other structure of this formula, so none was compared.", "r²SCAN puts the magnetic metals Cr, Fe and Co too low in energy beside many of their compounds, so one that has been made can seem unstable, most of all where that element is among its competing phases. In our tests, the formation energies of CoSb, Co₂P, Zr₂Co, HfCo₂, FeGe, FeSi and Cr₃Si lay about 0.1 to 0.2 eV per atom above measured ones, but those of Pt's alloys with Cr or Fe (CrPt₃, FePt, FePt₃ and Fe₃Pt) lay about as far below.", "r²SCAN can give a metal moments that are too large, or that the real one lacks, and can choose the wrong order."], "values": {"formation_energy_eV_per_atom": -0.271, "energy_above_hull_meV_per_atom": 12, "cohesive_energy_eV_per_atom": 4.22, "band_gap_eV": 0.0, "states_at_fermi_level_per_eV_per_atom": 1.17, "unenhanced_sommerfeld_coefficient_mJ_per_K2_per_mol_of_atoms": 2.75, "density_g_per_cm3": 10.32, "volume_Å3_per_atom": 14.68, "magnetic_order": "antiferromagnetic", "kind_of_order_is_decided_in_this_method": true, "net_moment_μB_per_formula_unit": 0.0, "dimensions_of_bonding": 3, "is_polar": false, "nearest_neighbours_Å": {"Pd–Al": 2.72, "Pd–Pd": 2.72, "Cr–Pd": 2.74}, "neighbours": {"Cr1 and Cr2": "12 Pd at 2.74 to 2.77 Å [cuboctahedron]", "Pd1, Pd3 and Pd4": "8 Pd at 2.75 to 2.76 Å and 4 Cr at 2.74 to 2.75 Å [cuboctahedron]", "Pd2": "8 Pd at 2.72 Å and 4 Al at 2.75 Å [cuboctahedron]", "Pd5": "8 Pd (2 at 2.72, 4 at 2.75 and 2 at 2.76 Å), 2 Al at 2.72 Å and 2 Cr at 2.77 Å [cuboctahedron]", "Al": "12 Pd (8 at 2.72 and 4 at 2.75 Å) [cuboctahedron]"}, "shortest_distances_of_other_pairs_Å": {"Cr–Al": 3.87, "Cr–Cr": 3.88, "Al–Al": 3.89}, "lowest_mixture_of_other_formulas": [{"formula": "CrPd3", "space_group": "Pm-3m", "share_of_atoms": 0.75, "formation_energy_eV_per_atom": -0.161, "structure_is_from": "the Materials Project"}, {"formula": "Pd13Al5", "space_group": "C2/m", "share_of_atoms": 0.188, "formation_energy_eV_per_atom": -0.714, "structure_is_by_analogy": true}, {"formula": "Pd5Al", "space_group": "Pnma", "share_of_atoms": 0.062, "formation_energy_eV_per_atom": -0.463, "structure_is_from": "the Materials Project"}], "energy_above_that_mixture_meV_per_atom": 12}, "structure": {"cell": {"a": 3.894, "c": 15.486}, "sites": [["Cr", "1a", 0, 0, 0], ["Cr", "2g", 0, 0, 0.2503], ["Pd", "1c", 0.5, 0.5, 0], ["Pd", "1d", 0.5, 0.5, 0.5], ["Pd", "2h", 0.5, 0.5, 0.2512], ["Pd", "4i", 0, 0.5, 0.1255], ["Pd", "4i", 0, 0.5, 0.3774], ["Al", "1b", 0, 0, 0.5]], "relaxed_in": "r²SCAN", "before_relaxation": {"source": "a calculated one from the Alexandria database", "space_group": "P4/mmm", "cell": {"a": 3.914, "c": 15.564}, "sites": [["Cr", "1a", 0, 0, 0], ["Cr", "2g", 0, 0, 0.2492], ["Pd", "1c", 0.5, 0.5, 0], ["Pd", "1d", 0.5, 0.5, 0.5], ["Pd", "2h", 0.5, 0.5, 0.2506], ["Pd", "4i", 0, 0.5, 0.1251], ["Pd", "4i", 0, 0.5, 0.3758], ["Al", "1b", 0, 0, 0.5]]}}, "run_times": {"relaxation_and_ground_state": ["The learned potential PET-OMat, first guess at the structure, which DFT may not use (16 atoms): 9 s on 4 vCPUs (AMD EPYC).", "r²SCAN single point, 3 runs (16 atoms, spin-polarised): from 24 s (36 k-points) to 43 s (196 k-points, light settings) on 4 vCPUs (Intel Xeon), summing to 1.8 min.", "r²SCAN single point, 16 runs (spin-polarised): from 11 s (16 atoms, 243 k-points, light settings) to 1.9 min (32 atoms, 128 k-points, light settings) on 16 vCPUs (Intel Xeon), summing to 12 min.", "r²SCAN relaxation, 2 runs (16 atoms, spin-polarised): 32 s (196 k-points, 5 steps) and 1.9 min (864 k-points, 4 steps) on 16 vCPUs (Intel Xeon).", "r²SCAN single point with band energies (32 atoms, 384 k-points, bands at 69 k-points, spin-polarised): 3.7 min on 16 vCPUs (Intel Xeon).", "Together these used 5.0 vCPU-hours."]}}